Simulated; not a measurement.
{"formula": "YbHgSn", "space_group": "P6_3mc", "property": "surface energy and work function", "of": {"face": "(0 0 0 1)", "terminations": ["half a plane of Yb, with Hg at 1.41 Å beneath it as cut", "half a plane of Yb, with Sn at 1.66 Å beneath it as cut"]}, "method": {"name": "r²SCAN on a slab", "program": "dft", "known_error": "In our r²SCAN tests, work functions were 0.2 eV too low on average and up to 0.7 (37 faces of 16 crystals), and five elements' mean surface energies within 21% of measurement; compounds' are untested."}, "notes": ["The surface stress is rough: in our test on one face of a metal, it went from 0.8 to 1.9 N/m with the mesh and the thickness.", "The cut leaves half of one plane on each side, and a face that ends in a whole plane can have very different values.", "The cut breaks 14.9 Yb–Hg (3.12 to 3.69 Å), 14.9 Yb–Sn (3.25 to 3.53 Å), 5.0 Hg–Sn (3.07 Å) and 5.0 Yb–Yb (3.82 Å) bonds per nm², for the two new faces together.", "The slab's two sides differ, so its energy and stress are their means, and any pair of numbers is in the order of the terminations.", "The slab is bare and stoichiometric. A learned potential (PET-OMat) chose its cut and starting positions, from which r²SCAN relaxed it, with its middle held. A reconstruction may have been missed, and no other thickness was tried.", "The values leave out spin–orbit coupling.", "The remaining notes are on the crystal's structure and ground state.", "r²SCAN binds trivalent Yb too weakly, by about 0.6 eV for each Yb atom beyond its usual error, and divalent YbCl₂ by 0.4, in our tests against measurement. It also puts Yb's filled 4f levels too high, which narrows the gap of a compound of divalent Yb or closes it."], "caution": "The crystal's structure or ground state is in some doubt; see the notes after the results.", "values": {"mean_surface_energy_J_per_m2": 0.9, "work_function_eV": [2.5, 2.96], "mean_tensile_surface_stress_averaged_over_directions_N_per_m": 0.2, "outer_atoms_move_out_from_slab_middle_A": [{"Yb": -0.35}, {"Yb": -0.28}]}, "structure": {"cell": {"a": 4.826, "c": 7.649}, "sites": [["Yb", "2a", 0, 0, 0], ["Hg", "2b", "1/3", "2/3", 0.1843], ["Sn", "2b", "1/3", "2/3", 0.7825]], "relaxed_in": "r²SCAN", "starting_structure": "a calculated one from the Materials Project", "slab": {"atoms": 24, "thickness_A": 15.3, "surface_cell": {"a": 4.83, "b": 8.36, "gamma": 90.0}}}, "ground_state": {"method": "r²SCAN", "program": "dft", "energy_above_hull_meV_per_atom": 0, "magnetic_order": "none"}, "notes_on_the_results": {"notes": ["Another cut of this face gives 0.94 J/m², as the mean of its two sides.", "The remaining notes are on the crystal's structure and ground state.", "Learned potentials relaxed some other structures of this formula and put them higher, and DFT didn't calculate them, so one may still be lower.", "Spin–orbit coupling takes the ground state's density of states at the Fermi level from 0.23 to 0.44 per eV per atom."]}, "run_times": {"this_property": ["The learned potential PET-OMat, first guess at the structure, which DFT may not use (6 atoms): 10 s on 4 vCPUs (AMD EPYC).", "The learned potential PET-OMat, screening and relaxations of candidate slabs, 3 runs (at most 112 atoms): from 48 s (1 face) to 4.4 min (12 faces) on 16 vCPUs (AMD EPYC), summing to 7.2 min.", "r²SCAN relaxation in a fixed cell, 4 runs (cell with vacuum): from 18 s (12 atoms, 64 k-points, 6 steps) to 2.2 min (24 atoms, 40 k-points, 7 steps) on 16 vCPUs (AMD EPYC), summing to 5.1 min.", "r²SCAN single point, 4 runs: from 42 s (12 atoms, 756 k-points) to 79 s (24 atoms, 84 k-points, cell with vacuum) on 16 vCPUs (AMD EPYC), summing to 4.3 min.", "r²SCAN single point, 4 runs: from 32 s (6 atoms, 1,296 k-points) to 1.9 min (6 atoms, 1,512 k-points) on 4 vCPUs (AMD EPYC), summing to 5.3 min.", "Together these used 4.8 vCPU-hours.", "These runs were for 4 cuts of its faces together."]}}